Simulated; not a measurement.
{"formula": "CsGdCdSe3", "space_group": "Cmcm", "property": "relaxed structure and ground state", "method": {"name": "revPBE+D3", "program": "dft", "in_general": "The crystal is relaxed with density functional theory in a plane-wave PAW code, using revPBE+D3, with spin. That is revPBE, a GGA functional, with the D3(BJ) correction for dispersion forces. DFT starts from a learned potential's guess (PET-MAD or PET-OMat) where that lies near the starting structure, and from the starting structure too where the guess goes far. A few collinear magnetic orders are tried wherever a moment survives, and the relaxation keeps the starting symmetry unless such an order lowers it. All this is at 0 K, for perfectly ordered crystals, without zero-point energy, spin–orbit coupling or a Hubbard U."}, "structure": {"cell": {"a": 4.242, "b": 15.887, "c": 11.071}, "sites": [["Cs", "4c", 0, 0.2562, 0.25], ["Gd", "4a", 0, 0, 0], ["Cd", "4c", 0, 0.5417, 0.25], ["Se", "4c", 0, 0.9382, 0.25], ["Se", "8f", 0, 0.3779, 0.5444]], "relaxed_in": "revPBE+D3", "starting_structure": "a measured one from the Crystallography Open Database", "before_relaxation": {"space_group": "Cmcm", "cell": {"a": 4.278, "b": 15.832, "c": 11.155}, "sites": [["Cs", "4c", 0, 0.2577, 0.25], ["Gd", "4a", 0, 0, 0], ["Cd", "4c", 0, 0.5417, 0.25], ["Se", "4c", 0, 0.9404, 0.25], ["Se", "8f", 0, 0.3786, 0.5471]]}}, "values": {"volume_Å3_per_atom": 31.09, "density_g_per_cm3": 5.69, "formation_energy_eV_per_atom": -1.354, "band_gap_eV": 1.5, "least_direct_gap_eV": 1.5, "magnetic_order": "antiferromagnetic", "net_spin_moment_μB_per_formula_unit": 0.0, "largest_atomic_spin_moment_μB": 6.89}, "measured": ["Measured at 153 K: a = 4.278 Å, b = 15.832 Å and c = 11.155 Å (Mitchell et al., Inorganic Chemistry, 2003; COD 4313792). The relaxed volume is 1.2% smaller. In the measured cell, the relaxed fractional coordinates put every atom within 0.04 Å of its measured place."], "notes_on_the_results": {"notes": ["Relaxed CsGdCdSe₃: space group Cmcm, 12 atoms in the primitive cell, 31.09 Å³ per atom, 5.69 g/cm³", "Neighbours: Cs has 8 Se (2 at 3.59, 4 at 3.77 and 2 at 3.79 Å). Gd has 6 Se (4 at 2.92 and 2 at 2.94 Å) [GdSe₆ octahedron, angles 86 to 94°]. Cd has 4 Se (2 at 2.61 and 2 at 2.68 Å) [CdSe₄ tetrahedron, angles 104 to 121°]. Se1 has 2 Cd at 2.68 Å, 2 Gd at 2.94 Å and 2 Cs at 3.59 Å. Se2 has 1 Cd at 2.61 Å, 2 Gd at 2.92 Å and 3 Cs (2 at 3.77 and 1 at 3.79 Å). The shortest Gd–Cd distance is 3.55 Å.", "Formation energy: −1.354 eV per atom, from bcc Cs (space group Im-3m), hcp Gd (space group P6_3/mmc, antiferromagnetic in revPBE+D3, unlike the real metal), hcp Cd (space group P6_3/mmc) and trigonal Se (space group P3_121).", "Magnetism: antiferromagnetic, with no net moment. Spins are opposed in all of the Gd–Gd pairs at 4.24 Å and in all at 5.54 Å. The spins form alternating (112) layers, 3.3 Å apart. The pairs that Se bridges at over 140° are Gd–Se–Gd at 5.54 Å (141°), all opposed. The moments within atomic spheres, whose radii are about 0.4 of each atom's shortest bond and so grow with it, are Gd ±6.89 μB.", "This is the lowest state found from nine collinear starts. On the structure relaxed from parallel spins, rougher runs with fewer k-points give the states these energies in meV per Gd, by the share of Gd–Gd pairs that are opposed: this order (all at 4.24 Å, all at 5.54 Å and half at 8.22 Å), −4.8; all at 4.24 Å, half at 5.54 Å and half at 8.22 Å, −4.1; all at 4.24 Å, none at 5.54 Å and half at 8.22 Å, −3.5; none at 4.24 Å, all at 5.54 Å and none at 8.22 Å, −1.4; parallel, 0. With the full k-points, and relaxed only where that promised a gain, this state lies 4.2 meV per Gd below parallel spins. This order promised next to none, so its structure is the one to which the parallel start relaxed. The list leaves out further states, from −1.4 up.", "Band gap (revPBE+D3): 1.50 eV, direct. That is in the zone of the magnetic cell, which is twice as large as the crystal's primitive cell and folds its bands."]}, "run_times": {"this_calculation": ["revPBE+D3 single point, 15 runs (spin-polarised): from 8 s (12 atoms, 20 k-points, light settings) to 31 s (12 atoms, 144 k-points) on 4 vCPUs (AMD EPYC), summing to 4.0 min.", "revPBE+D3 single point (24 atoms, 72 k-points, spin-polarised): 21 s on 16 vCPUs (AMD EPYC).", "revPBE+D3 relaxation (12 atoms, 24 k-points, spin-polarised, 6 steps): 26 s on 4 vCPUs (AMD EPYC).", "revPBE+D3 single point with band energies, 2 runs (24 atoms, 72 k-points, spin-polarised): 46 s (bands at 30 k-points) and 49 s (bands at 50 k-points) on 16 vCPUs (AMD EPYC).", "s-dftd3, D3 dispersion energies at several volumes (12 atoms): 1 s on 4 vCPUs (Intel Xeon).", "Together these used 49 vCPU-minutes."]}}